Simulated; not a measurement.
{"formula": "Zr2SnC", "space_group": "P6_3/mmc", "property": "cell", "units": {"volume": "Å³ per atom", "a": "Å", "c": "Å"}, "notes": ["A calculated cell leaves out zero-point and thermal expansion, unless its method names them.", "The starting structure is a calculated one from the Materials Project, with 8 atoms in the primitive cell.", "A method without structure_from relaxed the crystal itself. Its time sums all of its runs on this crystal, with any search of magnetic orders. A method with structure_from starts from that ground state, whose runs its time leaves out, and so does one with relaxed_again_from, which then relaxes the crystal by its own method. Runs on elements and free atoms, which many crystals share, are mostly left out too. Machines differ, so like runs' times can differ severalfold. K-points are counted before symmetry."], "calculated": {"the local density approximation": [{"method": "LDA", "program": "our DFT code", "values": {"volume": 17.22, "a": 3.315, "c": 14.48}, "vCPU_hours": 0.12, "longest_run": "Our DFT code, LDA relaxation (8 atoms, 900 k-points, 4 steps): 28 s on 4 vCPUs (Intel Xeon)"}], "GGAs": [{"method": "BLYP", "program": "our DFT code", "values": {"volume": 18.94, "a": 3.435, "c": 14.825}, "vCPU_hours": 0.13, "longest_run": "Our DFT code, BLYP relaxation (8 atoms, 784 k-points, 4 steps): 30 s on 4 vCPUs (Intel Xeon)"}, {"method": "PBE", "program": "our DFT code", "values": {"volume": 18.16, "a": 3.373, "c": 14.748}, "vCPU_hours": 0.16, "longest_run": "Our DFT code, PBE relaxation (8 atoms, 900 k-points, 4 steps): 18 s on 16 vCPUs (Intel Xeon)"}, {"method": "PBEsol", "program": "our DFT code", "values": {"volume": 17.59, "a": 3.335, "c": 14.605}, "vCPU_hours": 0.12, "longest_run": "Our DFT code, PBEsol relaxation (8 atoms, 900 k-points, 4 steps): 22 s on 4 vCPUs (Intel Xeon)"}, {"method": "revPBE", "program": "our DFT code", "values": {"volume": 18.41, "a": 3.388, "c": 14.818}, "vCPU_hours": 0.17, "longest_run": "Our DFT code, revPBE single point with band energies (8 atoms, 432 k-points, bands at 144 k-points): 23 s on 4 vCPUs (Intel Xeon)"}, {"method": "RPBE", "program": "our DFT code", "values": {"volume": 18.5, "a": 3.393, "c": 14.845}, "vCPU_hours": 0.14, "longest_run": "Our DFT code, RPBE single point with band energies (8 atoms, 432 k-points, bands at 144 k-points): 30 s on 4 vCPUs (Intel Xeon)"}], "GGAs with dispersion forces": [{"method": "BEEF-vdW", "program": "VASP 6.6.1", "values": {"volume": 18.22, "a": 3.382, "c": 14.713}}, {"method": "optB86b-vdW", "program": "VASP 6.6.1", "values": {"volume": 17.87, "a": 3.365, "c": 14.578}}, {"method": "optB88-vdW", "program": "VASP 6.6.1", "values": {"volume": 18.12, "a": 3.385, "c": 14.61}}, {"method": "PBE+D3", "program": "our DFT code", "values": {"volume": 17.6, "a": 3.336, "c": 14.617}, "vCPU_hours": 0.11, "longest_run": "Our DFT code, PBE+D3 relaxation (8 atoms, 900 k-points, 4 steps): 21 s on 4 vCPUs (Intel Xeon)"}, {"method": "rev-vdW-DF2", "program": "VASP 6.6.1", "values": {"volume": 17.91, "a": 3.368, "c": 14.584}}, {"method": "revPBE+D3", "program": "our DFT code", "values": {"volume": 17.37, "a": 3.318, "c": 14.574}, "vCPU_hours": 0.13, "longest_run": "Our DFT code, revPBE+D3 relaxation (8 atoms, 900 k-points, 4 steps): 28 s on 4 vCPUs (Intel Xeon)"}, {"method": "rVV10", "program": "VASP 6.6.1", "values": {"volume": 18.49, "a": 3.405, "c": 14.736}}, {"method": "vdW-DF-cx", "program": "VASP 6.6.1", "values": {"volume": 17.68, "a": 3.351, "c": 14.542}}, {"method": "vdW-DF2", "program": "VASP 6.6.1", "values": {"volume": 19.33, "a": 3.465, "c": 14.874}}, {"method": "vdW-DF3-opt2", "program": "VASP 6.6.1", "values": {"volume": 17.85, "a": 3.364, "c": 14.569}}], "meta-GGAs": [{"method": "LAK", "program": "VASP 6.6.1", "values": {"volume": 18.66, "a": 3.416, "c": 14.773}}, {"method": "MS2", "program": "VASP 6.6.1", "values": {"volume": 17.96, "a": 3.364, "c": 14.66}}, {"method": "r²SCAN", "program": "our DFT code", "values": {"volume": 18.08, "a": 3.375, "c": 14.659}, "vCPU_hours": 0.15, "longest_run": "Our DFT code, r²SCAN relaxation (8 atoms, 900 k-points, 4 steps): 41 s on 4 vCPUs (Intel Xeon Platinum 8259CL)"}, {"method": "r²SCAN", "program": "VASP 6.6.1", "values": {"volume": 18.07, "a": 3.381, "c": 14.61}}, {"method": "r²SCAN+D3", "program": "our DFT code", "values": {"volume": 17.83, "a": 3.358, "c": 14.603}, "vCPU_hours": 0.18, "longest_run": "Our DFT code, r²SCAN+D3 relaxation (8 atoms, 900 k-points, 3 steps): 19 s on 16 vCPUs (Intel Xeon)"}, {"method": "r²SCAN+D4", "program": "our DFT code", "values": {"volume": 17.96, "a": 3.368, "c": 14.632}, "vCPU_hours": 0.18, "longest_run": "Our DFT code, r²SCAN+D4 relaxation (8 atoms, 900 k-points, 4 steps): 18 s on 16 vCPUs (Intel Xeon)"}, {"method": "r²SCAN+rVV10", "program": "our DFT code", "values": {"volume": 17.93, "a": 3.365, "c": 14.625}, "vCPU_hours": 0.2, "longest_run": "Our DFT code, r²SCAN+rVV10 single point (8 atoms, 363 k-points, spin-polarised, light settings): 21 s on 4 vCPUs (Intel Xeon)"}, {"method": "SCAN", "program": "VASP 6.6.1", "values": {"volume": 17.95, "a": 3.376, "c": 14.548}}], "hybrid functionals": [{"method": "B3LYP", "program": "our DFT code", "values": {"volume": 18.49, "a": 3.405, "c": 14.727}, "vCPU_hours": 1.0, "longest_run": "Our DFT code, B3LYP relaxation (8 atoms, 128 k-points, 7 steps): 3.2 min on 16 vCPUs (Intel Xeon)"}, {"method": "HSE06", "program": "our DFT code", "values": {"volume": 17.86, "a": 3.35, "c": 14.702}, "vCPU_hours": 0.63, "longest_run": "Our DFT code, HSE06 relaxation (8 atoms, 128 k-points, 4 steps): 93 s on 16 vCPUs (Intel Xeon)"}, {"method": "HSE06+D3", "program": "our DFT code", "values": {"volume": 17.1, "a": 3.297, "c": 14.53}, "vCPU_hours": 0.83, "longest_run": "Our DFT code, HSE06+D3 relaxation (8 atoms, 128 k-points, 6 steps): 2.4 min on 16 vCPUs (Intel Xeon)"}, {"method": "HSEsol", "program": "our DFT code", "values": {"volume": 17.48, "a": 3.325, "c": 14.61}, "vCPU_hours": 1.1, "longest_run": "Our DFT code, HSEsol relaxation (8 atoms, 128 k-points, 6 steps): 3.5 min on 16 vCPUs (Intel Xeon)"}, {"method": "PBE0", "program": "our DFT code", "values": {"volume": 17.81, "a": 3.349, "c": 14.675}, "vCPU_hours": 1.2, "longest_run": "Our DFT code, PBE0 relaxation (8 atoms, 128 k-points, 5 steps): 4.0 min on 16 vCPUs (Intel Xeon)"}, {"method": "r²SCAN0", "program": "our DFT code", "values": {"volume": 17.81, "a": 3.351, "c": 14.653}, "vCPU_hours": 0.79, "longest_run": "Our DFT code, r²SCAN0 relaxation (8 atoms, 128 k-points, 5 steps): 2.4 min on 16 vCPUs (Intel Xeon)"}, {"method": "r²SCANh", "program": "our DFT code", "values": {"volume": 17.96, "a": 3.359, "c": 14.701}, "vCPU_hours": 0.57, "longest_run": "Our DFT code, r²SCANh relaxation (8 atoms, 128 k-points, 4 steps): 92 s on 16 vCPUs (Intel Xeon)"}]}, "without_a_value": [{"methods": ["AM05 in VASP", "OFR2 in VASP"], "why": "It gave no result. The electrons did not reach self-consistency."}, {"methods": ["revTPSS in VASP"], "why": "Our set-up doesn't run it."}]}